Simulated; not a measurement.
{"formula": "CaMn4Se8", "space_group": "R-3m", "property": "plasma frequency and Fermi velocity", "method": {"name": "r²SCAN", "program": "The DFT code and BoltzTraP2 26.3.1", "known_error": "In our tests on 28 metals, its plasma frequencies missed the measured ones by 13% in the median and were mostly too high, most of all in the magnets Fe and FeSn, at 1.7 and 2.6 times the measured."}, "notes": ["BoltzTraP2 interpolated the bands from 198 irreducible k-points. The sums over the Fermi surface are at 300 K, without spin–orbit coupling. The plasma frequency is Drude's, unscreened. All electrons are taken to have one mean free path λ, which isn't calculated. Correlations that make electrons heavier are left out.", "These are the figures of the magnetic order that is given, and can change much with that order.", "The remaining notes are on the crystal's structure and ground state.", "Without a U, r²SCAN can turn an insulating sulfide or selenide with moments into a metal, as r²SCAN did GaV₄S₈ in our tests, though most such metals had no gap in HSE06 either.", "r²SCAN can give a metal moments that are too large, or that the real one lacks, and can choose the wrong order."], "caution": "The crystal's structure or ground state is in some doubt; see the notes after the results.", "structure": {"cell": {"a": 7.333, "c": 20.862}, "sites": [["Ca", "3a", 0, 0, 0], ["Mn", "3b", 0, 0, 0.5], ["Mn", "9d", 0.5, 0, 0.5], ["Se", "6c", 0, 0, 0.2323], ["Se", "18h", 0.1627, 0.8373, 0.0988]], "relaxed_in": "r²SCAN", "starting_structure": "a calculated one from the Alexandria database"}, "values": {"plasma_frequency_eV": 1.58, "rms_fermi_velocity_1e5_m_per_s": 2.08, "resistivity_times_mean_free_path_1e-16_ohm_m2": 46.5, "lowest_plasma_frequency_eV": 1.18, "highest_plasma_frequency_eV": 1.75, "resistivity_times_mean_free_path_along_best_axis_1e-16_ohm_m2": 40.0, "resistivity_times_mean_free_path_along_worst_axis_1e-16_ohm_m2": 68.6, "spin_polarisation_of_current_percent": 100}, "ground_state": {"method": "r²SCAN", "program": "dft", "energy_above_hull_meV_per_atom": 57, "magnetic_order": "ferromagnetic", "kind_of_order_is_decided_in_this_method": false}, "notes_on_the_results": {"notes": ["The plasma frequency is 1.75 eV in the ab plane and 1.18 along c, with a root mean square of 1.58.", "The resistivity times λ is 40.0 × 10⁻¹⁶ Ω m² in the ab plane and 68.6 along c, with a harmonic mean of 46.5.", "The mean plasma frequency is 1.58 eV for the majority spin and 0.00 eV for the minority spin, which add in squares. In these sums the two spins have 0.55 and 0.00 states per eV and atom. With one relaxation time, the current's spin polarisation is 100%, in favour of the majority spin.", "The remaining notes are on the crystal's structure and ground state.", "The magnetic order is undecided, since the lowest states are too close to rank with confidence.", "The Mn ions lie on a symmetry axis and, by a rough count from the net moment, may have their d level partly filled, and no run started from a Jahn–Teller distortion that alternates from ion to ion. So r²SCAN could have missed a gap that needs such a distortion, or an order of the orbitals or charges."]}, "run_times": {"this_property": ["r²SCAN single point with band energies, 5 runs (13 atoms, 400 k-points, spin-polarised): from 50 s (bands at 32 k-points) to 1.8 min (bands at 320 k-points) on 16 vCPUs (Intel Xeon), summing to 6.4 min.", "BoltzTraP2, band interpolation and Boltzmann transport, 3 runs (13 atoms, 11 bands): from 2 s (32 irreducible k-points) to 3 s (80 irreducible k-points) on 4 vCPUs (AMD EPYC), summing to 7 s.", "Together these used 1.7 vCPU-hours."]}}